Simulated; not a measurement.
{"formula": "AuGaO2", "space_group": "R-3m", "property": "effective masses", "method": {"name": "r²SCAN without spin–orbit coupling or phonons, as the bare bands' conductivity masses, averaged over each edge's carriers at 300 K", "program": "The DFT code and BoltzTraP2 26.3.1"}, "notes": ["A carrier's mass is the harmonic mean over directions.", "The distance to the next band is the least at one k-point, among the states within 0.1 eV of the edge.", "Spin–orbit coupling on its heavy atoms can change the masses markedly.", "Coordinates of k are in the reciprocal axes of the conventional cell."], "caution": "Some of these results are doubtful; see the notes after them.", "values": {"electron_mass_mₑ": 0.41, "electron_masses_by_direction_mₑ": {"in the ab plane": 0.52, "along c": 0.28}, "electron_density_of_states_mass_mₑ": 0.42, "effective_density_of_conduction_states_at_300_K_per_cm3": 6.7e+18, "conduction_bottom_at": "Γ", "distance_to_the_next_conduction_band_eV": 4.08, "hole_mass_mₑ": 0.46, "hole_masses_by_direction_mₑ": {"in the ab plane": 0.35, "along c": 1.3}, "hole_density_of_states_mass_mₑ": 2.1, "effective_density_of_valence_states_at_300_K_per_cm3": 7.6e+19, "valence_top_at": "zone-boundary point k = (0, 0.5, 1)", "distance_to_the_next_valence_band_eV": 1.56}, "structure": {"cell": {"a": 3.003, "c": 18.48}, "sites": [["Au", "3a", 0, 0, 0], ["Ga", "3b", 0, 0, 0.5], ["O", "6c", 0, 0, 0.1132]], "relaxed_in": "r²SCAN", "starting_structure": "a calculated one from the Open Quantum Materials Database"}, "ground_state": {"method": "r²SCAN", "program": "dft", "energy_above_hull_meV_per_atom": 3, "magnetic_order": "none"}, "notes_on_the_results": {"notes": ["The gap of these bands, 0.24 eV, is well under HSE06's with spin–orbit coupling, 0.95, so a light band's mass is probably too light.", "The remaining notes are on the crystal's structure and ground state.", "In r²SCAN, a gap as narrow as this crystal's is often half the real one, or less."], "on_the_method": {"known_error": "These bands' gap is far from HSE06's, which our tests don't cover, and a light band's mass can then be off by a factor of two or more."}}, "run_times": {"this_property": ["r²SCAN single point with band energies, 5 runs (4 atoms, 400 k-points): from 6 s (bands at 132 k-points) to 9 s (bands at 320 k-points) on 4 vCPUs (AMD EPYC), summing to 37 s.", "BoltzTraP2, band interpolation and Boltzmann transport (4 atoms, 2 bands, 638 irreducible k-points): 14 s on 4 vCPUs (Intel Xeon).", "Together these used 3.4 vCPU-minutes."]}}